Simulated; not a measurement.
{"formula": "LaPd3Bi3", "space_group": "P6_3/m", "property": "relaxed structure and formation energy", "method": {"name": "r²SCAN+rVV10", "program": "dft"}, "notes": ["A learned potential took the relaxation's first steps, and DFT finished it. No distortion of lower symmetry was looked for, except any that an order of spins or orbitals brings, so the crystal may be unstable against one.", "The values with spin–orbit coupling rest on a further run, with no atom moved. All the others leave it out. In our tests on four compounds of Pb, formation energies lay 0.12 eV per atom below measured enthalpies on average without the coupling, and 0.03 below with it.", "The hull is built from a list of measured and predicted phases of these elements, in the same method. Most of those were relaxed by a learned potential and then loosely by DFT, which in a few left the potential's cell as it was.", "In our tests the cohesive energies of 22 transition metals missed by 0.4 eV per atom on average, and a compound carries its elements' errors in proportion.", "Without spin–orbit coupling, which lowers free atoms of Tl, Pb, Bi and Po, the cohesive energy is too high.", "The states at the Fermi level are averaged over about 0.1 eV.", "The formation energy is relative to double hcp La, fcc Pd (ferromagnetic in r²SCAN+rVV10, unlike the real metal; the moments lower that metal by about 10 meV per Pd atom) and rhombohedral Bi.", "Our list of phases has no other structure of this formula, so none was compared."], "structure": {"cell": {"a": 9.104, "c": 4.746}, "sites": [["La", "2c", "1/3", "2/3", 0.25], ["Pd", "6h", 0.4658, 0.0721, 0.25], ["Bi", "6h", 0.291, 0.2529, 0.25]], "relaxed_in": "r²SCAN+rVV10", "before_relaxation": {"source": "a calculated one from the Alexandria database", "space_group": "P6_3/m", "cell": {"a": 9.253, "c": 4.775}, "sites": [["La", "2c", "1/3", "2/3", 0.25], ["Pd", "6h", 0.4659, 0.0724, 0.25], ["Bi", "6h", 0.2928, 0.2546, 0.25]]}}, "values": {"formation_energy_eV_per_atom": -0.562, "energy_above_hull_meV_per_atom": 82, "cohesive_energy_eV_per_atom": 4.16, "band_gap_eV": 0.0, "states_at_fermi_level_per_eV_per_atom": 0.64, "unenhanced_sommerfeld_coefficient_mJ_per_K2_per_mol_of_atoms": 1.51, "density_g_per_cm3": 10.58, "volume_Å3_per_atom": 24.33, "magnetic_order": "none", "formation_energy_with_spin_orbit_eV_per_atom": -0.529, "band_gap_with_spin_orbit_eV": 0.0, "states_at_fermi_level_with_spin_orbit_per_eV_per_atom": 0.62, "dimensions_of_bonding": 3, "is_polar": false, "nearest_neighbours_Å": {"Pd–Bi": 2.73, "La–Pd": 3.21}, "neighbours": {"La": "9 Pd (6 at 3.21 and 3 at 3.26 Å) and 3 Bi at 3.59 Å [6 more Bi at 3.92 Å]", "Pd": "4 Bi (1 at 2.73, 1 at 2.80 and 2 at 2.91 Å), 2 Pd at 2.93 Å and 3 La (2 at 3.21 and 1 at 3.26 Å)", "Bi": "4 Pd (1 at 2.73, 1 at 2.80 and 2 at 2.91 Å), 4 Bi at 3.44 Å and 1 La at 3.59 Å [2 more La at 3.92 Å]"}, "lowest_mixture_of_other_formulas": [{"formula": "PdBi", "space_group": "P6_3/mmc", "share_of_atoms": 0.571, "formation_energy_eV_per_atom": -0.306, "structure_is_from": "the Materials Project"}, {"formula": "LaPdBi", "space_group": "F-43m", "share_of_atoms": 0.429, "formation_energy_eV_per_atom": -1.094, "structure_is_from": "the Materials Project"}], "energy_above_that_mixture_meV_per_atom": 82}, "notes_on_the_results": {"notes": ["No lower state came from starting with parallel spins."], "on_the_method": {"known_error": "On compounds with a large volume per atom in our tests, it missed measured formation enthalpies by 0.06 eV per atom and volumes by 1.7% on average. Its competing phases and elements may have used any of our builds. Put on one zero, their energies agreed within 0.13 meV per atom in nine of ten, but about one magnetic run in fifty ended in another state."}}, "run_times": {"relaxation_and_ground_state": ["The learned potential PET-MAD, first guess at the structure, which DFT may not use (14 atoms): 15 s on 4 vCPUs (AMD EPYC).", "r²SCAN+rVV10 single point, 2 runs (14 atoms): 18 s (128 k-points, light settings) and 31 s (45 k-points, spin-polarised) on 4 vCPUs (Intel Xeon).", "r²SCAN+rVV10 single point, 3 runs (14 atoms): from 9 s (128 k-points, spin-polarised, light settings) to 24 s (396 k-points) on 16 vCPUs (Intel Xeon), summing to 44 s.", "r²SCAN+rVV10 relaxation (14 atoms, 128 k-points, 7 steps): 24 s on 16 vCPUs (Intel Xeon).", "r²SCAN+rVV10 single point with band energies (14 atoms, 225 k-points, bands at 108 k-points): 23 s on 16 vCPUs (Intel Xeon).", "r²SCAN+rVV10 single point with density of states (14 atoms, 96 k-points, 768-point k-mesh for the density of states): 16 s on 16 vCPUs (Intel Xeon).", "r²SCAN+rVV10+SOC single point with density of states (14 atoms, 96 k-points, 768-point k-mesh for the density of states): 31 s on 16 vCPUs (AMD EPYC).", "Together these used 41 vCPU-minutes."]}}